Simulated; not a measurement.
{"material": "Ge/In₀.₂₅Al₀.₇₅As₀.₂₅P₀.₇₅ on Ge(110)", "family": "junctions between semiconductors of different families", "design": {"substrate": "Ge", "face": "110", "first": "Ge", "second": "In0.25Al0.75As0.25P0.75"}, "junction": "Ge/In₀.₂₅Al₀.₇₅As₀.₂₅P₀.₇₅ on Ge(110)", "substrate": "Ge", "face": "110", "method": "VASP. Each layer is strained to the substrate's lattice and relaxed in r²SCAN+rVV10. Its band edges are HSE06's, plus the shift that spin–orbit coupling gives the valence edge in r²SCAN. A superlattice of the two, relaxed in r²SCAN, lines them up. An alloy's conduction edge is the centre of its lowest unfolded valley. Its valence edge comes from the centre of its cell's three top levels, split again by the standard three-band formula, with its parents' calculated splitting under this strain and the cell's own strength of spin–orbit coupling.", "check_against_measurements": {"summary": "Against 14 measured junctions between families, the barrier for holes missed by 0.38 eV on average and by up to 0.75. Ten have germanium or its tin alloy as one side, six of them from one laboratory, and all ten steps came out too large in size. Only two join a III–V to a II–VI, and both came out about 0.2 eV too small. The other two, with silicon and copper chloride, came out 0.6 eV too small, and silicon-rich layers were left out of these rules after that was seen. Ten were measured on (001), where the offset depends on the interface's make-up, and all were calculated on (110). Barriers for electrons missed by 0.34 on average, their changes were no better than predicting none, and the gaps weren't scored.", "properties": {"barrier for holes": {"bar": "missed, with values 0.38 eV off on average against a bar of 0.34, though its error in a change is 0.17 where predicting no change has 0.49", "least_change_taken_as_resolved": "0.65 eV"}}, "failed": {"barrier for electrons": "an error in a change of 0.34 eV, against a bar of 0.17 and 0.33 for predicting no change"}}, "limits": "The atoms are at rest and the interfaces abrupt. Each layer is taken as coherent and uniform, whether or not it could be grown so. This method's gaps are mostly too small, by up to about 0.3 eV in cubic III–V compounds, 0.5 in cubic II–VI ones and 0.9 in ZnO, so it can close a narrow gap that is really open. Real interfaces between families mix and dope each other, which is left out. Against the centre of the top levels in cells of 256 atoms, in r²SCAN without spin–orbit coupling, an alloy's valence edge was mostly within 0.04 eV, but up to 0.12 too low in alloys of very unlike anions, whose highest, partly localised level lay up to 0.18 above it. The small cell also mixes the valleys, so the conduction edge can lie 0.3 eV above the cell's lowest level, and is then uncertain by about 0.1.", "definition": "A barrier is the step in energy that a carrier meets in passing from the first layer into the second, as the mean of the superlattice's two interfaces. For electrons it is the second layer's conduction edge less the first's, and for holes the first layer's valence edge less the second's.", "barriers_eV": {"HSE06": {"electrons": -0.018, "holes": 1.295}, "HSE06 with spin–orbit coupling": {"electrons": -0.018, "holes": 1.357}}, "alignment_as_calculated": "of type II, with electrons in the second layer and holes in the first, whose edges lie 0.70 eV apart, though its smaller barrier is near enough to zero for the method's error to change the type", "first_layer": {"material": "Ge", "cell": "four atoms", "unstrained_a_by_Vegards_law_A": 5.65, "mean_strain_in_plane_percent": 0.0, "strain_along_growth_axis_percent": -0.0, "mean_tensile_stress_in_plane_GPa": -0.1, "mean_bond_lengths_A": {"Ge–Ge": 2.447}, "band_gap_eV": {"HSE06": 0.812, "HSE06 with spin–orbit coupling": 0.716}, "HSE06_valleys_above_conduction_edge_eV": {"L": [-0.0, -0.0, 0.0, 0.0], "Γ": [0.09], "Δ": [0.24, 0.24, 0.24], "X": [0.44, 0.44, 0.44]}, "r2SCAN_splitting_of_top_two_valence_bands_eV": 0.0, "structure_before_relaxing": {"cell_A": [[3.995, 0.0, 0.0], [0.0, 5.65, 0.0], [0.0, 0.0, 3.995]], "symbols": ["Ge", "Ge", "Ge", "Ge"], "positions_A": [[0.0, 0.0, 0.999], [0.0, 1.412, 2.996], [1.998, 2.825, 2.996], [1.998, 4.238, 0.999]]}, "structure_after_relaxing": {"cell_A": [[3.995, 0.0, 0.0], [0.0, 5.65, 0.0], [0.0, 0.0, 3.995]], "symbols": ["Ge", "Ge", "Ge", "Ge"], "positions_A": [[0.0, 0.0, 0.999], [0.0, 1.412, 2.996], [1.998, 2.825, 2.996], [1.998, 4.238, 0.999]]}}, "second_layer": {"material": "In0.25Al0.75As0.25P0.75", "cell": "one special quasirandom structure of 32 atoms", "unstrained_a_by_Vegards_law_A": 5.619, "mean_strain_in_plane_percent": 0.55, "strain_along_growth_axis_percent": -0.56, "mean_tensile_stress_in_plane_GPa": 1.0, "mean_bond_lengths_A": {"Al–As": 2.448, "Al–P": 2.39, "In–As": 2.591, "In–P": 2.531}, "band_gap_eV": {"HSE06": 2.089, "HSE06 with spin–orbit coupling": 2.055}, "HSE06_valleys_above_conduction_edge_eV": {"X": [0.05, 0.05, 0.0], "Δ": [0.17, 0.17, 0.12], "L": [0.72, 0.72, 0.82, 0.82], "Γ": [0.74]}, "splitting_of_top_two_valence_bands_from_its_parents_under_this_strain_eV": 0.047, "small_cells_own_highest_level_above_the_valence_edge_eV": 0.09, "structure_before_relaxing": {"cell_A": [[7.99, 0.0, 0.0], [0.0, 11.3, 0.0], [0.0, 0.0, 7.92]], "symbols": ["In", "P", "In", "P", "In", "As", "Al", "As", "Al", "P", "In", "P", "Al", "P", "Al", "P", "Al", "As", "Al", "P", "Al", "P", "Al", "As", "Al", "P", "Al", "P", "Al", "P", "Al", "P"], "positions_A": [[0.0, 0.0, 0.99], [0.0, 1.412, 2.97], [1.998, 2.825, 2.97], [1.998, 4.238, 0.99], [0.0, 0.0, 4.95], [0.0, 1.412, 6.93], [1.998, 2.825, 6.93], [1.998, 4.238, 4.95], [0.0, 5.65, 0.99], [0.0, 7.062, 2.97], [1.998, 8.475, 2.97], [1.998, 9.888, 0.99], [0.0, 5.65, 4.95], [0.0, 7.062, 6.93], [1.998, 8.475, 6.93], [1.998, 9.888, 4.95], [3.995, 0.0, 0.99], [3.995, 1.412, 2.97], [5.993, 2.825, 2.97], [5.993, 4.238, 0.99], [3.995, 0.0, 4.95], [3.995, 1.412, 6.93], [5.993, 2.825, 6.93], [5.993, 4.238, 4.95], [3.995, 5.65, 0.99], [3.995, 7.062, 2.97], [5.993, 8.475, 2.97], [5.993, 9.888, 0.99], [3.995, 5.65, 4.95], [3.995, 7.062, 6.93], [5.993, 8.475, 6.93], [5.993, 9.888, 4.95]]}, "structure_after_relaxing": {"cell_A": [[7.99, 0.0, 0.0], [0.0, 11.3, 0.0], [0.0, 0.0, 7.902]], "symbols": ["In", "P", "In", "P", "In", "As", "Al", "As", "Al", "P", "In", "P", "Al", "P", "Al", "P", "Al", "As", "Al", "P", "Al", "P", "Al", "As", "Al", "P", "Al", "P", "Al", "P", "Al", "P"], "positions_A": [[-0.035, -0.069, 0.984], [-0.101, 1.482, 2.95], [2.001, 2.865, 2.926], [2.011, 4.38, 0.895], [-0.036, -0.045, 4.944], [0.005, 1.605, 6.929], [2.082, 2.885, 6.96], [2.008, 4.379, 5.033], [-0.029, 5.663, 0.95], [-0.098, 7.006, 2.946], [2.032, 8.419, 2.959], [2.092, 9.864, 0.886], [-0.036, 5.732, 4.971], [-0.011, 7.111, 6.928], [2.024, 8.426, 6.919], [2.09, 9.867, 5.04], [4.022, -0.063, 0.919], [4.095, 1.303, 2.955], [5.994, 2.865, 2.916], [5.978, 4.271, 0.976], [4.023, -0.05, 5.013], [4.011, 1.416, 6.93], [5.924, 2.868, 6.96], [5.98, 4.261, 4.948], [4.024, 5.657, 0.962], [4.096, 6.96, 2.946], [5.956, 8.417, 2.955], [5.889, 9.757, 0.975], [4.029, 5.726, 4.959], [4.007, 7.064, 6.928], [5.968, 8.419, 6.92], [5.891, 9.758, 4.95]]}}, "superlattice_before_relaxing": {"cell_A": [[7.99, 0.0, 0.0], [0.0, 11.3, 0.0], [0.0, 0.0, 31.785]], "symbols": ["Ge", "Ge", "Ge", "Ge", "Ge", "Ge", "Ge", "Ge", "Ge", "Ge", "Ge", "Ge", "Ge", "Ge", "Ge", "Ge", "Ge", "Ge", "Ge", "Ge", "Ge", "Ge", "Ge", "Ge", "Ge", "Ge", "Ge", "Ge", "Ge", "Ge", "Ge", "Ge", "Ge", "Ge", "Ge", "Ge", "Ge", "Ge", "Ge", "Ge", "Ge", "Ge", "Ge", "Ge", "Ge", "Ge", "Ge", "Ge", "Ge", "Ge", "Ge", "Ge", "Ge", "Ge", "Ge", "Ge", "Ge", "Ge", "Ge", "Ge", "Ge", "Ge", "Ge", "Ge", "In", "P", "In", "P", "In", "As", "Al", "As", "Al", "P", "In", "P", "Al", "P", "Al", "P", "Al", "As", "Al", "P", "Al", "P", "Al", "As", "Al", "P", "Al", "P", "Al", "P", "Al", "P", "In", "P", "In", "P", "In", "As", "Al", "As", "Al", "P", "In", "P", "Al", "P", "Al", "P", "Al", "As", "Al", "P", "Al", "P", "Al", "As", "Al", "P", "Al", "P", "Al", "P", "Al", "P"], "positions_A": [[7.99, 0.0, 0.999], [7.99, 1.412, 2.996], [1.998, 2.825, 2.996], [1.998, 4.238, 0.999], [7.99, 0.0, 4.994], [7.99, 1.412, 6.992], [1.998, 2.825, 6.992], [1.998, 4.238, 4.994], [7.99, 0.0, 8.989], [7.99, 1.412, 10.987], [1.998, 2.825, 10.987], [1.998, 4.238, 8.989], [7.99, 0.0, 12.984], [7.99, 1.412, 14.982], [1.998, 2.825, 14.982], [1.998, 4.238, 12.984], [7.99, 5.65, 0.999], [7.99, 7.062, 2.996], [1.998, 8.475, 2.996], [1.998, 9.888, 0.999], [7.99, 5.65, 4.994], [7.99, 7.062, 6.992], [1.998, 8.475, 6.992], [1.998, 9.888, 4.994], [7.99, 5.65, 8.989], [7.99, 7.062, 10.987], [1.998, 8.475, 10.987], [1.998, 9.888, 8.989], [7.99, 5.65, 12.984], [7.99, 7.062, 14.982], [1.998, 8.475, 14.982], [1.998, 9.888, 12.984], [3.995, 0.0, 0.999], [3.995, 1.412, 2.996], [5.993, 2.825, 2.996], [5.993, 4.238, 0.999], [3.995, 0.0, 4.994], [3.995, 1.412, 6.992], [5.993, 2.825, 6.992], [5.993, 4.238, 4.994], [3.995, 0.0, 8.989], [3.995, 1.412, 10.987], [5.993, 2.825, 10.987], [5.993, 4.238, 8.989], [3.995, 0.0, 12.984], [3.995, 1.412, 14.982], [5.993, 2.825, 14.982], [5.993, 4.238, 12.984], [3.995, 5.65, 0.999], [3.995, 7.062, 2.996], [5.993, 8.475, 2.996], [5.993, 9.888, 0.999], [3.995, 5.65, 4.994], [3.995, 7.062, 6.992], [5.993, 8.475, 6.992], [5.993, 9.888, 4.994], [3.995, 5.65, 8.989], [3.995, 7.062, 10.987], [5.993, 8.475, 10.987], [5.993, 9.888, 8.989], [3.995, 5.65, 12.984], [3.995, 7.062, 14.982], [5.993, 8.475, 14.982], [5.993, 9.888, 12.984], [7.955, 11.231, 16.964], [7.889, 1.482, 18.931], [2.001, 2.865, 18.906], [2.011, 4.38, 16.876], [7.954, 11.255, 20.924], [0.005, 1.605, 22.91], [2.082, 2.885, 22.941], [2.008, 4.379, 21.013], [7.961, 5.663, 16.93], [7.892, 7.006, 18.927], [2.032, 8.419, 18.939], [2.092, 9.864, 16.866], [7.954, 5.732, 20.951], [7.979, 7.111, 22.909], [2.024, 8.426, 22.899], [2.09, 9.867, 21.021], [4.022, 11.237, 16.9], [4.095, 1.303, 18.936], [5.994, 2.865, 18.897], [5.978, 4.271, 16.956], [4.023, 11.25, 20.994], [4.011, 1.416, 22.911], [5.924, 2.868, 22.941], [5.98, 4.261, 20.929], [4.024, 5.657, 16.942], [4.096, 6.96, 18.926], [5.956, 8.417, 18.936], [5.889, 9.757, 16.956], [4.029, 5.726, 20.94], [4.007, 7.064, 22.908], [5.968, 8.419, 22.9], [5.891, 9.758, 20.931], [7.955, 11.231, 24.866], [7.889, 1.482, 26.833], [2.001, 2.865, 26.808], [2.011, 4.38, 24.778], [7.954, 11.255, 28.826], [0.005, 1.605, 30.812], [2.082, 2.885, 30.843], [2.008, 4.379, 28.915], [7.961, 5.663, 24.832], [7.892, 7.006, 26.829], [2.032, 8.419, 26.841], [2.092, 9.864, 24.768], [7.954, 5.732, 28.853], [7.979, 7.111, 30.811], [2.024, 8.426, 30.801], [2.09, 9.867, 28.923], [4.022, 11.237, 24.802], [4.095, 1.303, 26.838], [5.994, 2.865, 26.799], [5.978, 4.271, 24.858], [4.023, 11.25, 28.896], [4.011, 1.416, 30.813], [5.924, 2.868, 30.843], [5.98, 4.261, 28.831], [4.024, 5.657, 24.844], [4.096, 6.96, 26.828], [5.956, 8.417, 26.838], [5.889, 9.757, 24.858], [4.029, 5.726, 28.842], [4.007, 7.064, 30.81], [5.968, 8.419, 30.802], [5.891, 9.758, 28.833]]}, "superlattice_after_relaxing": {"cell_A": [[7.99, 0.0, 0.0], [0.0, 11.3, 0.0], [0.0, 0.0, 31.785]], "symbols": ["Ge", "Ge", "Ge", "Ge", "Ge", "Ge", "Ge", "Ge", "Ge", "Ge", "Ge", "Ge", "Ge", "Ge", "Ge", "Ge", "Ge", "Ge", "Ge", "Ge", "Ge", "Ge", "Ge", "Ge", "Ge", "Ge", "Ge", "Ge", "Ge", "Ge", "Ge", "Ge", "Ge", "Ge", "Ge", "Ge", "Ge", "Ge", "Ge", "Ge", "Ge", "Ge", "Ge", "Ge", "Ge", "Ge", "Ge", "Ge", "Ge", "Ge", "Ge", "Ge", "Ge", "Ge", "Ge", "Ge", "Ge", "Ge", "Ge", "Ge", "Ge", "Ge", "Ge", "Ge", "In", "P", "In", "P", "In", "As", "Al", "As", "Al", "P", "In", "P", "Al", "P", "Al", "P", "Al", "As", "Al", "P", "Al", "P", "Al", "As", "Al", "P", "Al", "P", "Al", "P", "Al", "P", "In", "P", "In", "P", "In", "As", "Al", "As", "Al", "P", "In", "P", "Al", "P", "Al", "P", "Al", "As", "Al", "P", "Al", "P", "Al", "As", "Al", "P", "Al", "P", "Al", "P", "Al", "P"], "positions_A": [[7.995, 0.02, 1.097], [7.992, 1.54, 3.008], [1.997, 2.964, 3.004], [2.022, 4.295, 0.96], [7.99, 0.123, 4.995], [7.99, 1.536, 6.982], [2.0, 2.944, 7.001], [1.999, 4.353, 5.006], [7.99, 0.113, 8.959], [7.991, 1.522, 10.942], [1.996, 2.937, 10.985], [2.0, 4.36, 8.996], [7.996, 0.134, 12.939], [7.987, 1.559, 14.904], [2.026, 2.924, 14.95], [2.008, 4.367, 12.971], [7.993, 5.707, 0.956], [7.993, 7.178, 2.943], [1.998, 8.603, 3.003], [2.002, 9.914, 0.951], [7.99, 5.765, 4.958], [7.99, 7.176, 6.967], [2.0, 8.588, 6.994], [1.994, 10.005, 5.002], [7.989, 5.771, 8.978], [7.991, 7.182, 10.984], [1.995, 8.602, 10.995], [1.997, 10.004, 8.99], [7.995, 5.781, 12.992], [7.983, 7.098, 15.056], [2.012, 8.498, 14.951], [2.002, 10.007, 13.005], [3.994, 0.054, 0.994], [3.995, 1.544, 2.958], [5.995, 2.963, 2.988], [5.97, 4.306, 0.943], [3.997, 0.116, 4.959], [3.997, 1.526, 6.969], [5.992, 2.945, 7.0], [5.994, 4.349, 4.998], [3.997, 0.114, 8.972], [3.995, 1.525, 10.973], [5.995, 2.938, 11.001], [5.991, 4.355, 9.001], [3.99, 0.143, 12.991], [4.005, 1.456, 15.057], [5.969, 2.923, 14.958], [5.984, 4.382, 12.987], [3.993, 5.741, 1.011], [3.996, 7.199, 2.982], [5.995, 8.603, 2.985], [5.991, 9.926, 0.932], [3.998, 5.762, 4.968], [3.997, 7.175, 6.969], [5.992, 8.589, 6.993], [5.998, 10.002, 4.993], [3.998, 5.774, 8.976], [3.996, 7.197, 10.967], [5.996, 8.605, 11.014], [5.994, 10.0, 8.997], [3.991, 5.789, 12.954], [4.004, 7.072, 15.021], [5.98, 8.501, 14.965], [5.99, 10.025, 13.024], [7.942, 11.22, 16.882], [7.893, 1.365, 18.937], [2.001, 2.741, 18.904], [1.995, 4.287, 16.887], [7.954, 11.137, 20.931], [0.003, 1.485, 22.925], [2.079, 2.769, 22.94], [2.008, 4.262, 21.012], [7.954, 5.574, 17.012], [7.892, 6.9, 18.995], [2.028, 8.308, 18.934], [2.073, 9.816, 16.896], [7.956, 5.616, 20.994], [7.98, 7.003, 22.933], [2.023, 8.315, 22.903], [2.091, 9.751, 21.023], [4.029, 11.147, 16.953], [4.097, 1.193, 18.993], [6.001, 2.735, 18.913], [5.993, 4.167, 16.985], [4.021, 11.134, 21.03], [4.009, 1.306, 22.931], [5.924, 2.751, 22.938], [5.98, 4.152, 20.933], [4.029, 5.553, 16.98], [4.092, 6.844, 18.965], [5.957, 8.295, 18.955], [5.907, 9.691, 17.006], [4.027, 5.613, 20.972], [4.006, 6.954, 22.931], [5.968, 8.307, 22.902], [5.888, 9.647, 20.938], [7.955, 11.125, 24.897], [7.891, 1.376, 26.875], [2.002, 2.761, 26.806], [2.009, 4.266, 24.772], [7.944, 11.137, 28.87], [-0.001, 1.444, 30.91], [2.077, 2.755, 30.831], [2.001, 4.269, 28.92], [7.961, 5.547, 24.837], [7.891, 6.892, 26.823], [2.031, 8.299, 26.824], [2.092, 9.758, 24.766], [7.952, 5.617, 28.841], [7.983, 7.047, 30.759], [2.008, 8.379, 30.794], [2.086, 9.764, 28.888], [4.02, 11.127, 24.813], [4.096, 1.203, 26.84], [5.997, 2.756, 26.782], [5.98, 4.158, 24.847], [4.025, 11.12, 28.873], [4.005, 1.32, 30.758], [5.92, 2.757, 30.817], [5.988, 4.143, 28.808], [4.022, 5.538, 24.855], [4.093, 6.835, 26.842], [5.953, 8.292, 26.806], [5.887, 9.651, 24.85], [4.032, 5.608, 28.864], [4.003, 7.029, 30.794], [5.982, 8.382, 30.775], [5.888, 9.642, 28.772]]}, "run_times": ["r²SCAN+rVV10 relaxation of a strained layer in VASP, 2 runs (4 to 32 atoms): 65 to 1,040 s each on 16 vCPUs (AMD EPYC, Intel Xeon).", "r²SCAN and HSE06 levels of a strained layer in VASP, 2 runs (4 to 32 atoms): 246 to 1,011 s each on 16 vCPUs (AMD EPYC, Intel Xeon).", "r²SCAN levels of a strained layer, without and with spin–orbit coupling, in VASP, 2 runs (4 to 32 atoms): 62 to 290 s each on 16 vCPUs (AMD EPYC, Intel Xeon).", "r²SCAN relaxation of the superlattice in VASP, 2 runs (128 atoms): 2,434 to 4,804 s each on 60 vCPUs (AMD EPYC, Intel Xeon)."]}